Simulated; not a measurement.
{"series": "on hydroxylated α-Al₂O₃(0001), with 15.3 bridging OH per nm²: GaEt₃ loses one Et after another, the first as it arrives from the gas", "what_changes": "the number of ligands already lost", "about": "These values are gathered from the members' own records, and the series may have further members that aren't given here. A pair of members is compared in the methods that have both. The methods disagree on it if two put it in opposite orders, each by more than any stated margin, and it's otherwise too close to tell if one is within that margin. Signs are counted likewise. A percentage is null where the mean size is within the margin. Agreement between methods doesn't show that they're right.", "quantities": [{"quantity": "the barrier from the lowest earlier minimum on the surface to the saddle, in eV", "methods_and_checks": ["Plane-wave PAW DFT on slabs in the DFT code, with no zero-point terms. A learned potential proposed the structures, r²SCAN+rVV10 converged them, and any other method is a single point on those. This sort of step missed our check against measurements. Against 4 measured apparent activation energies, of silanes with silica's OH and of water with Al–CH₃, with zero-point terms added, r²SCAN+rVV10 was off by 0.27 eV on average (31% of their mean size), and too low in 2. On the same structures the error was 0.26 eV (30%) in HSE06-D3(BJ), 0.28 eV (33%) in rev-vdW-DF2, 0.48 eV (56%) in RPBE. Of 5 differences over 0.3 eV between those cases, r²SCAN+rVV10 had the right sign in 3, and was off by 0.45 eV (55%) on average. One reference was measured in supercritical CO₂, and one is our slope through two measured rates. No barrier of a metal precursor, or on a nitride, was checked. As a rough test of energies, one molecule's ligand exchanges in r²SCAN+rVV10 released this share of a whole cycle's measured heat, which includes the film's condensation: 72% for Al₂O₃. RPBE has no dispersion term, so can put a state that dispersion binds, as it does a large adsorbed molecule, far too high. The methods' agreement is therefore also counted without it."], "members": [{"member": "0", "r²SCAN+rVV10": 1.07, "HSE06-D3(BJ)": 1.12, "rev-vdW-DF2": 1.04, "RPBE": 1.21, "ωB97M-V": 1.22}, {"member": "1", "r²SCAN+rVV10": 1.06, "HSE06-D3(BJ)": 1.1, "rev-vdW-DF2": 1.0, "RPBE": 1.02, "ωB97M-V": 1.24}], "agreement": {"margin": 0.03, "all methods but RPBE": {"on_each_member's_sign": {"agree": 2, "disagree": 0}, "on_each_pair's_order": {"agree": 0, "disagree": 0, "too_close_to_tell": 1}}, "all methods": {"on_each_member's_sign": {"agree": 2, "disagree": 0}, "on_each_pair's_order": {"agree": 0, "disagree": 0, "too_close_to_tell": 1}}, "HSE06-D3(BJ) against r²SCAN+rVV10": {"on_each_member's_sign": {"agree": 2, "disagree": 0}, "on_each_pair's_order": {"agree": 0, "disagree": 0, "too_close_to_tell": 1}, "mean_difference": 0.045, "mean_absolute_difference_as_percent_of_the_mean_size": 4.2, "mean_absolute_difference_in_changes_between_members_as_percent_of_their_mean_size": null}, "rev-vdW-DF2 against r²SCAN+rVV10": {"on_each_member's_sign": {"agree": 2, "disagree": 0}, "on_each_pair's_order": {"agree": 0, "disagree": 0, "too_close_to_tell": 1}, "mean_difference": -0.045, "mean_absolute_difference_as_percent_of_the_mean_size": 4.2, "mean_absolute_difference_in_changes_between_members_as_percent_of_their_mean_size": null}, "ωB97M-V against r²SCAN+rVV10": {"on_each_member's_sign": {"agree": 2, "disagree": 0}, "on_each_pair's_order": {"agree": 0, "disagree": 0, "too_close_to_tell": 1}, "mean_difference": 0.165, "mean_absolute_difference_as_percent_of_the_mean_size": 15.5, "mean_absolute_difference_in_changes_between_members_as_percent_of_their_mean_size": null}, "RPBE against r²SCAN+rVV10": {"on_each_member's_sign": {"agree": 2, "disagree": 0}, "on_each_pair's_order": {"agree": 0, "disagree": 0, "too_close_to_tell": 1}, "mean_difference": 0.05, "mean_absolute_difference_as_percent_of_the_mean_size": 8.5, "mean_absolute_difference_in_changes_between_members_as_percent_of_their_mean_size": null}}}, {"quantity": "the largest rise on the whole way from the reactants to the products, any desorption included, in eV", "methods_and_checks": ["Plane-wave PAW DFT on slabs in the DFT code, with no zero-point terms. A learned potential proposed the structures, r²SCAN+rVV10 converged them, and any other method is a single point on those. This sort of step missed our check against measurements. Against 4 measured apparent activation energies, of silanes with silica's OH and of water with Al–CH₃, with zero-point terms added, r²SCAN+rVV10 was off by 0.27 eV on average (31% of their mean size), and too low in 2. On the same structures the error was 0.26 eV (30%) in HSE06-D3(BJ), 0.28 eV (33%) in rev-vdW-DF2, 0.48 eV (56%) in RPBE. Of 5 differences over 0.3 eV between those cases, r²SCAN+rVV10 had the right sign in 3, and was off by 0.45 eV (55%) on average. One reference was measured in supercritical CO₂, and one is our slope through two measured rates. No barrier of a metal precursor, or on a nitride, was checked. As a rough test of energies, one molecule's ligand exchanges in r²SCAN+rVV10 released this share of a whole cycle's measured heat, which includes the film's condensation: 72% for Al₂O₃. RPBE has no dispersion term, so can put a state that dispersion binds, as it does a large adsorbed molecule, far too high. The methods' agreement is therefore also counted without it."], "members": [{"member": "0", "r²SCAN+rVV10": 1.07, "HSE06-D3(BJ)": 1.12, "rev-vdW-DF2": 1.04, "RPBE": 1.7, "ωB97M-V": 1.22}, {"member": "1", "r²SCAN+rVV10": 1.06, "HSE06-D3(BJ)": 1.1, "rev-vdW-DF2": 1.0, "RPBE": 1.02, "ωB97M-V": 1.24}], "agreement": {"margin": 0.03, "all methods but RPBE": {"on_each_member's_sign": {"agree": 2, "disagree": 0}, "on_each_pair's_order": {"agree": 0, "disagree": 0, "too_close_to_tell": 1}}, "all methods": {"on_each_member's_sign": {"agree": 2, "disagree": 0}, "on_each_pair's_order": {"agree": 0, "disagree": 0, "too_close_to_tell": 1}}, "HSE06-D3(BJ) against r²SCAN+rVV10": {"on_each_member's_sign": {"agree": 2, "disagree": 0}, "on_each_pair's_order": {"agree": 0, "disagree": 0, "too_close_to_tell": 1}, "mean_difference": 0.045, "mean_absolute_difference_as_percent_of_the_mean_size": 4.2, "mean_absolute_difference_in_changes_between_members_as_percent_of_their_mean_size": null}, "rev-vdW-DF2 against r²SCAN+rVV10": {"on_each_member's_sign": {"agree": 2, "disagree": 0}, "on_each_pair's_order": {"agree": 0, "disagree": 0, "too_close_to_tell": 1}, "mean_difference": -0.045, "mean_absolute_difference_as_percent_of_the_mean_size": 4.2, "mean_absolute_difference_in_changes_between_members_as_percent_of_their_mean_size": null}, "ωB97M-V against r²SCAN+rVV10": {"on_each_member's_sign": {"agree": 2, "disagree": 0}, "on_each_pair's_order": {"agree": 0, "disagree": 0, "too_close_to_tell": 1}, "mean_difference": 0.165, "mean_absolute_difference_as_percent_of_the_mean_size": 15.5, "mean_absolute_difference_in_changes_between_members_as_percent_of_their_mean_size": null}, "RPBE against r²SCAN+rVV10": {"on_each_member's_sign": {"agree": 2, "disagree": 0}, "on_each_pair's_order": {"agree": 0, "disagree": 0, "too_close_to_tell": 1}, "mean_difference": 0.295, "mean_absolute_difference_as_percent_of_the_mean_size": 31.5, "mean_absolute_difference_in_changes_between_members_as_percent_of_their_mean_size": null}}}, {"quantity": "the reaction energy, in eV", "methods_and_checks": ["Plane-wave PAW DFT on slabs in the DFT code, with no zero-point terms. A learned potential proposed the structures, r²SCAN+rVV10 converged them, and any other method is a single point on those. This sort of step missed our check against measurements. Against 4 measured apparent activation energies, of silanes with silica's OH and of water with Al–CH₃, with zero-point terms added, r²SCAN+rVV10 was off by 0.27 eV on average (31% of their mean size), and too low in 2. On the same structures the error was 0.26 eV (30%) in HSE06-D3(BJ), 0.28 eV (33%) in rev-vdW-DF2, 0.48 eV (56%) in RPBE. Of 5 differences over 0.3 eV between those cases, r²SCAN+rVV10 had the right sign in 3, and was off by 0.45 eV (55%) on average. One reference was measured in supercritical CO₂, and one is our slope through two measured rates. No barrier of a metal precursor, or on a nitride, was checked. As a rough test of energies, one molecule's ligand exchanges in r²SCAN+rVV10 released this share of a whole cycle's measured heat, which includes the film's condensation: 72% for Al₂O₃. RPBE has no dispersion term, so can put a state that dispersion binds, as it does a large adsorbed molecule, far too high. The methods' agreement is therefore also counted without it."], "members": [{"member": "0", "r²SCAN+rVV10": -1.72, "HSE06-D3(BJ)": -1.79, "rev-vdW-DF2": -1.52, "RPBE": -0.62, "ωB97M-V": -1.73}, {"member": "1", "r²SCAN+rVV10": -0.83, "HSE06-D3(BJ)": -0.78, "rev-vdW-DF2": -0.77, "RPBE": -1.33, "ωB97M-V": -0.77}], "agreement": {"margin": 0.03, "all methods but RPBE": {"on_each_member's_sign": {"agree": 2, "disagree": 0}, "on_each_pair's_order": {"agree": 1, "disagree": 0}}, "all methods": {"on_each_member's_sign": {"agree": 2, "disagree": 0}, "on_each_pair's_order": {"agree": 0, "disagree": 1}}, "HSE06-D3(BJ) against r²SCAN+rVV10": {"on_each_member's_sign": {"agree": 2, "disagree": 0}, "on_each_pair's_order": {"agree": 1, "disagree": 0}, "mean_difference": -0.01, "mean_absolute_difference_as_percent_of_the_mean_size": 4.7, "mean_absolute_difference_in_changes_between_members_as_percent_of_their_mean_size": 13.5}, "rev-vdW-DF2 against r²SCAN+rVV10": {"on_each_member's_sign": {"agree": 2, "disagree": 0}, "on_each_pair's_order": {"agree": 1, "disagree": 0}, "mean_difference": 0.13, "mean_absolute_difference_as_percent_of_the_mean_size": 10.2, "mean_absolute_difference_in_changes_between_members_as_percent_of_their_mean_size": 15.7}, "ωB97M-V against r²SCAN+rVV10": {"on_each_member's_sign": {"agree": 2, "disagree": 0}, "on_each_pair's_order": {"agree": 1, "disagree": 0}, "mean_difference": 0.025, "mean_absolute_difference_as_percent_of_the_mean_size": 2.7, "mean_absolute_difference_in_changes_between_members_as_percent_of_their_mean_size": 7.9}, "RPBE against r²SCAN+rVV10": {"on_each_member's_sign": {"agree": 2, "disagree": 0}, "on_each_pair's_order": {"agree": 0, "disagree": 1}, "mean_difference": 0.3, "mean_absolute_difference_as_percent_of_the_mean_size": 62.7, "mean_absolute_difference_in_changes_between_members_as_percent_of_their_mean_size": 179.8}}}]}